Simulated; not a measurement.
{"fragment": "cyclo[CCCH(O)CHCHCH]", "formula": "C6H4O", "face": "Ru(10-11)", "about": "Part of a network of reactions for the thermal atomic layer deposition of Ru on itself. The slab was cut from the crystal at rev-vdW-DF2's lattice (a = 2.711, c = 4.276 Å), and is 6.5 Å thick, with its lowest 50% of atoms held. In rev-vdW-DF2 its surface energy is 10% above that of the lowest face that was tried, (0001). In rev-vdW-DF2's tests of this slab with Cl, CO and an adatom, a finer k-mesh than the energies' moved an energy of adsorption by up to 0.02 eV (1.0%), a wider cell (where the site was the same) by 0.008 eV (0.4%), and more held layers by 0.09 eV (4.8%), where the percentages are of those energies' mean size.", "method": "Plane-wave PAW DFT. rev-vdW-DF2 made the structures and vibrations, from starts that learned potentials proposed, and r²SCAN+rVV10, optB88-vdW and RPBE are single points on those structures. optB88-vdW is close kin to rev-vdW-DF2, so their agreement shows little, and RPBE has no dispersion, so it binds large fragments too weakly. A star marks what is adsorbed. Each fragment is alone in its cell on a clean face, where a film that grows is crowded and rough. Energies are electronic, with no zero-point energy unless they say so. The slab is Ru56, with its lowest 28 atoms held, in a cell of 0.93 nm² by 22.5 Å, with a dipole correction. Its k-mesh is 2×2 shifted for structures and 3×3 for energies, which are extrapolated from a Gaussian smearing of 0.2 eV. Each energy had a search for lower electronic states. rev-vdW-DF2's also tested for a magnet, and the other methods have spin only where it found one. Free molecules and solids were relaxed in rev-vdW-DF2 too, in cells and meshes of their own, and each method has one cutoff for them and the slab. Atoms count as bonded within 1.22 times the sum of their covalent radii plus 0.1 Å, and hollows of different stacking aren't told apart. Wavenumbers are with the slab held still, so by the reduced mass the stretch of a bond to one of its atoms is too low, by up to about half where that atom is much the lighter.", "search": "The learned potential PET-MAD relaxed 112 starts, which were made by docking it at random sites. It then tried 96 changes to the lowest. Another learned potential relaxed 144 more starts. DFT relaxed 5 of the proposed structures.", "known_errors": ["Against 9 binding energies of H, O and small molecules on Ru, Rh and Ir, derived from measurements, the mean absolute error was 0.33 eV (29% of the mean size) in rev-vdW-DF2, 0.49 (43%) in r²SCAN+rVV10, 0.33 (29%) in optB88-vdW and 0.29 (25%) in RPBE. In rev-vdW-DF2, all of them were too strong. RPBE's error is mostly that of NH₃ and two alkanes, which it binds too weakly or not at all. In rev-vdW-DF2, 7 differences between them of over 0.2 eV (0.61 on average) were 25% off, and 100% had the right sign. So rev-vdW-DF2 missed our pass mark (0.2 eV and 25%, with differences under 50% off and 85% right in sign). Trends between faces are barely tested. No measured case had a halogen, a precursor or a large ligand, or was on Mo or a compound.", "A random 75 early fragments were searched again, about three times as hard and from another seed. In rev-vdW-DF2 that found a state over 0.1 eV lower (3% of a mean formation energy) in 6 of them, by at most 0.8 eV. The larger ones among them had had about 50 to 65 starts on PET-MAD, where later ones have 112."], "first_starts_that_became_something_else_on_PET-MAD": {"cyclo[C(O)CCCHCHCH]* + H*": 11, "CHCHCHCCCHO*": 9, "cyclo[CCCH(O)CHCCH]* + H*": 4, "CCCHCHCHCO* + H*": 2, "others": 8}, "formation_energy_eV": {"reaction": "H2O(g) + 6 CH4(g) → cyclo[CCCH(O)CHCHCH]* + 11 H2(g)", "rev-vdW-DF2": 5.49, "r²SCAN+rVV10": 6.21, "optB88-vdW": 5.58, "RPBE": 8.15, "range": "2.66 eV, 42% of their mean size (0.72 eV without RPBE)", "signs": "agree"}, "in_rev-vdW-DF2": {"bonded": "O to 2 Ru; C to 2 Ru (×2); C to 1 Ru (×3)", "bonds_to_the_slab_Å": {"O1–Ru(s)": [2.05, 2.17], "C4–Ru(s)": [2.06, 2.12], "C5–Ru(s)": [2.12, 2.21], "C6–Ru(s)": [2.16], "C8–Ru(s)": [2.48], "C10–Ru(s)": [2.26]}, "own_bonds_Å": {"O1–C2": 1.46, "C2–C4": 1.53, "C4–C5": 1.43, "C5–C6": 1.48, "C6–C8": 1.45, "C2–C10": 1.54, "C8–C10": 1.43}, "bader_charge_e": -1.24, "bader_charges_e": {"O1": -0.95, "C2": 0.47, "C4": -0.31, "C5": -0.27, "C6": -0.13, "C8": -0.11, "C10": -0.13}, "work_function_eV": {"clean": 5.2, "with_it": 4.57}, "d_band_centre_of_the_bonded_atoms_when_clean_eV": -1.38, "largest_move_of_a_slab_atom_Å": 0.18, "wavenumbers_cm-1": "150 187 219 249 356 394 444 452 470 509 543 603 647 734 777 800 846 882 908 931 944 1030 1105 1193 1214 1231 1270 1315 1370 2864 3016 3040 3075", "poses_and_their_eV_above_it_on_the_structures_mesh": [["O to 2 Ru; C to 2 Ru (×2); C to 1 Ru (×3)", 0.0], ["O to 2 Ru; C to 2 Ru (×2); C to 1 Ru (×3)", 0.11], ["O to 2 Ru; C to 2 Ru (×3); C to 1 Ru (×2)", 0.41], ["O to 1 Ru; C to 2 Ru (×2); C to 1 Ru (×3)", 0.55], ["O to 2 Ru; C to 2 Ru (×2); C to 1 Ru", 0.72]], "structure_Å": "O1 0.00 0.00 1.50; C2 0.53 -1.20 2.13; H3 0.17 -1.17 3.18; C4 0.07 -2.47 1.40; C5 0.93 -3.62 1.37; C6 2.27 -3.59 1.98; H7 2.62 -4.45 2.56; C8 2.85 -2.29 2.22; H9 3.82 -2.24 2.74; C10 2.07 -1.09 2.10; H11 2.45 -0.21 2.64; Ru(s) 0.94 0.34 -0.30; Ru(s) -1.66 0.32 0.14; Ru(s) 0.96 -2.39 -0.46; Ru(s) -1.63 -2.43 0.13; Ru(s) 0.94 -5.06 -0.19; Ru(s) 3.26 -3.75 0.07; Ru(s) 3.17 -1.00 0.13"}, "run_times": ["a search for a fragment's poses with the learned potential PET-MAD (67 atoms): 507 s on 16 vCPUs (AMD EPYC).", "relaxations with a learned potential, and not DFT (67 atoms): 15 s on one shared H100.", "rev-vdW-DF2 relaxation of a slab, 6 runs (56 to 67 atoms): 27 to 240 s each on 16 vCPUs (AMD EPYC, Intel Xeon).", "rev-vdW-DF2 single point on a slab, with a search for lower electronic states, 3 runs (56 to 67 atoms): 19 to 330 s each on 16 vCPUs (AMD EPYC).", "r²SCAN+rVV10 single point on a slab, with a search for lower electronic states, 2 runs (56 to 67 atoms): 117 to 134 s each on 16 vCPUs (AMD EPYC).", "optB88-vdW single point on a slab, with a search for lower electronic states, 2 runs (56 to 67 atoms): 45 to 124 s each on 16 vCPUs (AMD EPYC, Intel Xeon).", "RPBE single point on a slab, with a search for lower electronic states, 2 runs (56 to 67 atoms): 33 to 65 s each on 16 vCPUs (AMD EPYC, Intel Xeon).", "rev-vdW-DF2 force constants of an adsorbate by finite differences in the DFT code, 2 runs (67 atoms): 402 to 608 s each on 16 vCPUs (AMD EPYC, Intel Xeon)."]}